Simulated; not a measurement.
{"formula": "SrGeIrO5", "space_group": "C2/c", "property": "magnetic moments under pressure", "method": {"name": "r²SCAN, from cells of slightly less and more volume with the shape and atoms relaxed, at 0 K", "program": "dft", "known_error": "In our tests of r²SCAN on three strongly magnetic metals, the net moment's fall with pressure was within 12% of the measured one in two of them, but three times too small in YFe₂, and in 29 crystals whose d ln m/d ln V was 1 or more, another meta-GGA found no magnetic order in half, and typically differed by a factor of two in the rest."}, "notes": ["The values leave out spin–orbit coupling.", "The remaining notes are on the crystal's structure and ground state.", "Without a U, r²SCAN can turn an insulating oxide or halide with moments into a metal.", "r²SCAN can give a metal moments that are too large, or that the real one lacks, and can choose the wrong order."], "caution": "Some of these results are doubtful; see the notes after them.", "structure": {"cell": {"a": 6.811, "b": 9.246, "c": 7.172, "beta": 114.92}, "sites": [["Sr", "4e", 0, 0.3399, 0.25], ["Ge", "4e", 0, 0.6929, 0.25], ["Ir", "4a", 0, 0, 0], ["O", "4e", 0, 0.0716, 0.25], ["O", "8f", 0.1052, 0.2057, 0.6065], ["O", "8f", 0.1902, 0.4269, 0.9287]], "relaxed_in": "r²SCAN", "starting_structure": "a calculated one from the Alexandria database"}, "values": {"log_moment_slope_with_log_volume": null, "hydrostatic_bulk_modulus_GPa": 120}, "ground_state": {"method": "r²SCAN", "program": "dft", "energy_above_hull_meV_per_atom": 57, "magnetic_order": "ferromagnetic", "kind_of_order_is_decided_in_this_method": false}, "notes_on_the_results": {"notes": ["With 2% less and more volume (steps of 0.02 in ln V), and the shape and atoms relaxed, in the same magnetic order, the pressure changes by +2.49 and −2.30 GPa, which is a bulk modulus of 120 GPa. Each 1% of volume changes a by 0.46%, b by 0.16% and c by 0.42%, and the angles too.", "The moments are too weak for a slope, at 0.037 μB per atom. From the squeezed cell to the stretched one, the integral of the spin density's size is 0.037, 0.037 and 0.037 μB per atom.", "Its elastic constants didn't settle whether the structure is mechanically stable, and these results are for it with its symmetry kept.", "The remaining notes are on the crystal's structure and ground state.", "The magnetic order is undecided, since the lowest states are too close to rank with confidence.", "Spin–orbit coupling takes the ground state's density of states at the Fermi level from 0.29 to 0.14 per eV per atom."]}, "run_times": {"this_property": ["r²SCAN relaxation in a fixed cell, 7 runs (16 atoms, 504 k-points, spin-polarised): from 50 s (2 steps) to 1.9 min (6 steps) on 16 vCPUs (AMD EPYC), summing to 9.0 min."]}}